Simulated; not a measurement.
{"formula": "KVO2(IO3)2·H2O", "space_group": "P2_12_12_1", "property": "band gap under pressure", "method": {"name": "r²SCAN, from cells of slightly less and more volume with the shape and atoms relaxed, at 0 K", "program": "dft", "known_error": "In our tests of r²SCAN on nine mostly stiff crystals without moments, the gap's dE/d ln V was on average 1.0 eV from the measured one and its dE/dP 7 meV per GPa, though a soft crystal's error per GPa can be many times that."}, "notes": ["The slopes leave out spin–orbit coupling, which can change them.", "The remaining notes are on the crystal's structure and ground state.", "In a chromate or an alkali metal's vanadate, the gap in r²SCAN can be too wide, as four were by 15 to 23% in our tests."], "values": {"gap_slope_with_pressure_meV_per_GPa": -52.9, "gap_slope_with_log_volume_eV": 1.33, "least_direct_gap_slope_with_log_volume_eV": 1.22, "hydrostatic_bulk_modulus_GPa": 25.2}, "structure": {"cell": {"a": 5.864, "b": 8.71, "c": 16.571}, "sites": [["K", "4a", 0.186, 0.1683, 0.2577], ["V", "4a", 0.2056, 0.4971, 0.5908], ["H", "4a", -0.0141, 0.0626, 0.6708], ["H", "4a", 0.1357, 0.1742, 0.7239], ["I", "4a", 0.1439, 0.8709, 0.0653], ["I", "4a", 0.2249, 0.2633, 0.9013], ["O", "4a", 0.0545, 0.1651, 0.6716], ["O", "4a", 0.0202, 0.4784, 0.363], ["O", "4a", 0.0214, 0.8707, 0.6296], ["O", "4a", 0.078, 0.0915, 0.9468], ["O", "4a", 0.0824, 0.6789, 0.1065], ["O", "4a", 0.0879, 0.3424, 0.511], ["O", "4a", 0.1101, 0.381, 0.0528], ["O", "4a", 0.1716, 0.5295, 0.6859], ["O", "4a", 0.1926, 0.8171, 0.3057]], "relaxed_in": "r²SCAN", "starting_structure": "a measured one from the Crystallography Open Database"}, "ground_state": {"method": "r²SCAN", "program": "dft", "energy_above_hull_meV_per_atom": 0, "band_gap_eV": 3.32, "band_gap_with_spin_orbit_eV": 3.3, "magnetic_order": "none"}, "notes_on_the_results": {"notes": ["With 2% less and more volume (steps of 0.02 in ln V), and the shape and atoms relaxed, the pressure changes by +0.54 and −0.47 GPa, which is a bulk modulus of 25.2 GPa. Each 1% of volume changes a by 0.53%, b by 0.19% and c by 0.29%.", "The r²SCAN gap changes by −28 meV when squeezed and by +26 meV when stretched, so dE/d ln V is 1.33 eV and dE/dP is −52.9 meV per GPa.", "The least direct gap changes by −26 meV when squeezed and by +23 meV when stretched, so its dE/d ln V is 1.22 eV and its dE/dP is −48.5 meV per GPa."]}, "run_times": {"this_property": ["r²SCAN relaxation in a fixed cell, 8 runs (60 atoms, 60 k-points): from 2.0 min (7 steps) to 6.3 min (10 steps) on 16 vCPUs (Intel Xeon), summing to 28 min.", "r²SCAN single point with band energies, 3 runs (60 atoms, 12 k-points, bands at 37 k-points): 67 s to 1.8 min each on 16 vCPUs (Intel Xeon), summing to 4.5 min.", "Together these used 8.8 vCPU-hours."]}}